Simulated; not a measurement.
{"formula": "Co3O4", "space_group": "Fd-3m", "property": "relaxed structure and ground state", "method": {"name": "rev-vdW-DF2", "program": "VASP 6.6.1", "in_general": "The crystal is relaxed with density functional theory in VASP, a plane-wave PAW code, using rev-vdW-DF2, a nonlocal van der Waals functional, with spin. DFT starts from a learned potential's guess (PET-MAD or PET-OMat) where that lies near the starting structure, and from the starting structure too where the guess goes far. A few collinear magnetic orders are tried wherever a moment survives, and the relaxation keeps the starting symmetry unless such an order lowers it. All this is at 0 K, for perfectly ordered crystals, without zero-point energy, spin–orbit coupling or a Hubbard U. VASP gives the energies, forces and stresses, and our own optimiser moves the atoms and the cell, with the stress corrected for the finite cutoff.", "caveats": ["This functional's exchange is a GGA's, which makes a magnetic insulator's gap far too narrow, or closes it. In our test rev-vdW-DF2 gave NiCl₂ 1.0 eV, where HSE06 gave 4.2."]}, "notes": ["This functional's exchange is a GGA's, which makes a magnetic insulator's gap far too narrow, or closes it. In our test rev-vdW-DF2 gave NiCl₂ 1.0 eV, where HSE06 gave 4.2."], "structure": {"origin_choice": 2, "cell": {"a": 8.056}, "sites": [["Co", "8a", 0.125, 0.125, 0.125], ["Co", "16d", 0.5, 0.5, 0.5], ["O", "32e", 0.2626, 0.2626, 0.2626]], "relaxed_in": "rev-vdW-DF2", "starting_structure": "a measured one from the Crystallography Open Database", "before_relaxation": {"space_group": "Fd-3m", "origin_choice": 2, "cell": {"a": 8.082}, "sites": [["Co", "8a", 0.125, 0.125, 0.125], ["Co", "16d", 0.5, 0.5, 0.5], ["O", "32e", 0.2627, 0.2627, 0.2627]]}}, "values": {"volume_Å3_per_atom": 9.34, "density_g_per_cm3": 6.12, "formation_energy_eV_per_atom": -1.172, "band_gap_eV": 0.29, "least_direct_gap_eV": 0.29, "magnetic_order": "antiferromagnetic", "net_spin_moment_μB_per_formula_unit": 0.0, "largest_atomic_spin_moment_μB": 2.09}, "measured": ["Measured at 301 K: a = 8.082 Å (Physics and Chemistry of Minerals 17, 168, 1990; COD 9005887). The relaxed volume is 1.0% smaller. In the measured cell, the relaxed fractional coordinates put every atom within 0.01 Å of its measured place."], "notes_on_the_results": {"notes": ["Relaxed Co₃O₄: space group Fd-3m, 14 atoms in the primitive cell, 9.34 Å³ per atom, 6.12 g/cm³", "Neighbours: Co1 has 4 O at 1.92 Å [CoO₄ tetrahedron]. Co2 has 6 O at 1.92 Å [CoO₆ octahedron, angles 84 to 96°]. O has 4 Co at 1.92 Å. The shortest Co–Co distance is 2.85 Å.", "Formation energy: −1.172 eV per atom, from ferromagnetic hcp Co (space group P6_3/mmc) and O₂ molecules.", "Magnetism: antiferromagnetic, with no net moment. Spins are opposed in all of the Co1–Co1 pairs at 3.49 Å. The spins form alternating (100) layers, 2.0 Å apart. The moments within atomic spheres, whose radii are about 0.4 of each atom's shortest bond and so grow with it, are Co1 ±2.09, O ±0.06 μB.", "This is the lowest state found from 11 collinear starts. On the structure relaxed from parallel spins, rougher runs with fewer k-points give the states these energies in meV per magnetic atom, by the share of Co1–Co1 pairs that are opposed: this order (all at 3.49 Å), −34; 3/4 at 3.49 Å, −25; half at 3.49 Å, −16.2; parallel, 0. With the full k-points, and relaxed only where that promised a gain, this state lies 35 meV per magnetic atom below parallel spins. Relaxing this order promised next to no gain, so its structure is the one to which the parallel start relaxed. The list leaves out further states, from +3.5 up. The atoms that count as magnetic here are 1/3 of the Co.", "Band gap (rev-vdW-DF2): 0.29 eV, direct, at X."]}, "run_times": {"this_calculation": ["VASP, rev-vdW-DF2 single point, 11 runs (14 atoms): from 34 s (4×4×4 k-mesh, light settings) to 9.2 min (5×5×5 k-mesh, spin-polarised, light settings) on 16 vCPUs, summing to 39 min.", "VASP, rev-vdW-DF2 single point, 3 runs (28 atoms, 32 k-points, spin-polarised, light settings): 97 s to 3.2 min each on 32 vCPUs (AMD EPYC), summing to 8.0 min.", "The learned potential PET-OMat, finite-difference Hessian to precondition DFT's relaxation (14 atoms): 10 s on 4 vCPUs (AMD EPYC).", "VASP, rev-vdW-DF2 relaxation (14 atoms, 4×4×4 k-mesh, spin-polarised, 4 steps): 4.3 min on 16 vCPUs (Intel Xeon).", "VASP, rev-vdW-DF2 single point with band energies (14 atoms, 6×6×6 k-mesh, bands at 49 k-points, spin-polarised): 4.9 min on 16 vCPUs (Intel Xeon).", "Together these used 17 vCPU-hours."]}}